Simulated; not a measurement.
{"formula": "AuTeI", "space_group": "P2_1/c", "property": "formation and cohesive energy", "units": {"formation energy": "eV per atom", "cohesive energy": "eV per atom"}, "notes": ["The measured volume is a single paper's, mostly at room temperature, and other papers' can differ from it by 1 or 2%.", "These energies are for 0 K, without zero-point motion, and without spin–orbit coupling unless their method names it.", "The starting structure is a measured one from the Crystallography Open Database, with 12 atoms in the primitive cell.", "A method without structure_from relaxed the crystal itself. Its time sums all of its runs on this crystal, with any search of magnetic orders. A method with structure_from starts from that ground state, whose runs its time leaves out, and so does one with relaxed_again_from, which then relaxes the crystal by its own method. Runs on elements and free atoms, which many crystals share, are mostly left out too. Machines differ, so like runs' times can differ severalfold. K-points are counted before symmetry."], "caution": "Some of these results are doubtful; see the notes after them.", "calculated": {"the local density approximation": [{"method": "LDA", "program": "our DFT code", "notes": ["Its PAW files were made for PBE, and in tests two programs' LDA formation energies typically differed by 0.01 eV per atom, and by 0.02 in oxides."], "values": {"formation energy": -0.089}, "volume_above_measured_percent": -5.5, "vCPU_hours": 0.62, "longest_run": "Our DFT code, LDA relaxation (12 atoms, 48 k-points, 7 steps): 2.4 min on 4 vCPUs (Intel Xeon)"}], "GGAs": [{"method": "AM05", "program": "VASP 6.6.1", "caution": "Some of these results are doubtful; see the notes after them.", "values": {"formation energy": -0.118}, "volume_above_measured_percent": 70.0}, {"method": "BLYP", "program": "our DFT code", "caution": "Some of these results are doubtful; see the notes after them.", "values": {"formation energy": -0.186}, "volume_above_measured_percent": 109.8, "vCPU_hours": 0.8, "longest_run": "Our DFT code, BLYP single point with band energies (12 atoms, 12 k-points, bands at 30 k-points, cell with vacuum): 79 s on 4 vCPUs (Intel Xeon)"}, {"method": "PBE", "program": "VASP 6.6.1", "values": {"formation energy": -0.144}, "volume_above_measured_percent": 16.1}, {"method": "PBE", "program": "our DFT code", "values": {"formation energy": -0.145}, "volume_above_measured_percent": 16.5, "vCPU_hours": 0.53, "longest_run": "Our DFT code, PBE single point with band energies (12 atoms, 3×3×3 k-mesh, bands at 61 k-points): 77 s on 4 vCPUs (Intel Xeon)"}, {"method": "PBEsol", "program": "our DFT code", "values": {"formation energy": -0.102}, "volume_above_measured_percent": 0.7, "vCPU_hours": 0.61, "longest_run": "Our DFT code, PBEsol single point (12 atoms, 128 k-points): 77 s on 4 vCPUs (Intel Xeon)"}, {"method": "PBEsol", "program": "VASP 6.6.1", "values": {"formation energy": -0.102}, "volume_above_measured_percent": 1.0}, {"method": "revPBE", "program": "our DFT code", "caution": "Some of these results are doubtful; see the notes after them.", "values": {"formation energy": -0.17}, "volume_above_measured_percent": 58.3, "vCPU_hours": 0.74, "longest_run": "Our DFT code, revPBE single point with band energies (12 atoms, 18 k-points, bands at 45 k-points): 1.9 min on 4 vCPUs (Intel Xeon)"}, {"method": "RPBE", "program": "our DFT code", "caution": "Some of these results are doubtful; see the notes after them.", "values": {"formation energy": -0.17}, "volume_above_measured_percent": 44.0, "vCPU_hours": 0.73, "longest_run": "Our DFT code, RPBE single point with band energies (12 atoms, 3×3×3 k-mesh, bands at 40 k-points): 74 s on 4 vCPUs (Intel Xeon)"}], "GGAs with dispersion forces": [{"method": "BEEF-vdW", "program": "VASP 6.6.1", "values": {"formation energy": -0.125}, "volume_above_measured_percent": 16.0}, {"method": "optB86b-vdW", "program": "VASP 6.6.1", "values": {"formation energy": -0.086}, "volume_above_measured_percent": 0.7}, {"method": "optB88-vdW", "program": "VASP 6.6.1", "values": {"formation energy": -0.103}, "volume_above_measured_percent": 3.6}, {"method": "PBE+D3", "program": "our DFT code", "values": {"formation energy": -0.066}, "volume_above_measured_percent": -2.3, "vCPU_hours": 0.67, "longest_run": "Our DFT code, PBE+D3 single point (12 atoms, 128 k-points): 79 s on 4 vCPUs (Intel Xeon)"}, {"method": "rev-vdW-DF2", "program": "VASP 6.6.1", "values": {"formation energy": -0.093}, "volume_above_measured_percent": 1.3}, {"method": "revPBE+D3", "program": "our DFT code", "values": {"formation energy": -0.024}, "volume_above_measured_percent": -7.4, "vCPU_hours": 0.86, "longest_run": "Our DFT code, revPBE+D3 relaxation (12 atoms, 16 k-points, 8 steps): 77 s on 4 vCPUs (Intel Xeon)"}, {"method": "rVV10", "program": "VASP 6.6.1", "values": {"formation energy": -0.089}, "volume_above_measured_percent": 4.5}, {"method": "vdW-DF-cx", "program": "VASP 6.6.1", "values": {"formation energy": -0.072}, "volume_above_measured_percent": -2.2}, {"method": "vdW-DF2", "program": "VASP 6.6.1", "values": {"formation energy": -0.142}, "volume_above_measured_percent": 17.8}, {"method": "vdW-DF3-opt2", "program": "VASP 6.6.1", "values": {"formation energy": -0.091}, "volume_above_measured_percent": -0.2}], "meta-GGAs": [{"method": "LAK", "program": "VASP 6.6.1", "values": {"formation energy": -0.183}, "volume_above_measured_percent": 13.7}, {"method": "MS2", "program": "VASP 6.6.1", "values": {"formation energy": -0.108}, "volume_above_measured_percent": 6.5}, {"method": "OFR2", "program": "VASP 6.6.1", "notes": ["In our tests this functional took one or more elements, which it isn't run on, to energies that seem too low by over 0.1 eV per atom. A compound could do the same."], "values": {"formation energy": -0.133}, "volume_above_measured_percent": 2.3}, {"method": "revTPSS", "program": "VASP 6.6.1", "notes": ["In our tests this functional took one or more elements, which it isn't run on, to energies that seem too low by over 0.1 eV per atom. A compound could do the same."], "values": {"formation energy": -0.061}, "volume_above_measured_percent": 7.9}, {"method": "r²SCAN", "program": "our DFT code", "values": {"formation energy": -0.164, "cohesive energy": 2.48}, "volume_above_measured_percent": 8.6, "vCPU_hours": 0.47, "longest_run": "Our DFT code, r²SCAN relaxation (12 atoms, 96 k-points, 5 steps): 24 s on 16 vCPUs (AMD EPYC)"}, {"method": "r²SCAN", "program": "VASP 6.6.1", "values": {"formation energy": -0.165, "cohesive energy": 2.47}, "volume_above_measured_percent": 8.5}, {"method": "r²SCAN", "program": "ABINIT 10.8.3", "values": {"formation energy": -0.139}, "volume_above_measured_percent": 8.8}, {"method": "r²SCAN+D3", "program": "our DFT code", "values": {"formation energy": -0.126}, "volume_above_measured_percent": 2.0, "vCPU_hours": 0.42, "longest_run": "Our DFT code, r²SCAN+D3 relaxation (12 atoms, 16 k-points, 6 steps): 82 s on 4 vCPUs (Intel Xeon)"}, {"method": "r²SCAN+D4", "program": "our DFT code", "values": {"formation energy": -0.138}, "volume_above_measured_percent": 3.6, "vCPU_hours": 0.49, "longest_run": "Our DFT code, r²SCAN+D4 single point (12 atoms, 30 k-points, spin-polarised): 85 s on 4 vCPUs (Intel Xeon)"}, {"method": "r²SCAN+rVV10", "program": "our DFT code", "values": {"formation energy": -0.126, "cohesive energy": 2.72}, "volume_above_measured_percent": 1.3, "vCPU_hours": 0.43, "longest_run": "Our DFT code, r²SCAN+rVV10 single point (12 atoms, 16 k-points): 24 s on 4 vCPUs (Intel Xeon)"}, {"method": "r²SCAN-L", "program": "VASP 6.6.1", "notes": ["In our tests this functional took one or more elements, which it isn't run on, to energies that seem too low by over 0.1 eV per atom. A compound could do the same."], "values": {"formation energy": -0.139}, "volume_above_measured_percent": 9.0}, {"method": "SCAN", "program": "VASP 6.6.1", "values": {"formation energy": -0.216}, "volume_above_measured_percent": 5.4}, {"method": "r²SCAN+rVV10, corrected for spin–orbit coupling", "program": "our DFT code", "structure_from": "r²SCAN+rVV10", "spin_orbit_shift_from": {"formation energy": "r²SCAN+rVV10+SOC in our DFT code"}, "values": {"formation energy": -0.119}, "vCPU_hours": 0.098, "longest_run": "Our DFT code, r²SCAN+rVV10+SOC single point with band energies (12 atoms, 16 k-points, bands at 16 k-points): 12 s on 16 vCPUs (AMD EPYC)"}, {"method": "r²SCAN, corrected for spin–orbit coupling", "program": "our DFT code", "structure_from": "r²SCAN", "spin_orbit_shift_from": {"formation energy": "r²SCAN+SOC in our DFT code"}, "values": {"formation energy": -0.157}, "vCPU_hours": 0.14, "longest_run": "Our DFT code, r²SCAN+SOC single point with band energies (12 atoms, 16 k-points, bands at 16 k-points): 16 s on 16 vCPUs (Intel Xeon)"}], "hybrid functionals": [{"method": "B3LYP", "program": "our DFT code", "caution": "Some of these results are doubtful; see the notes after them.", "values": {"formation energy": -0.18}, "volume_above_measured_percent": 91.8, "vCPU_hours": 5.1, "longest_run": "Our DFT code, B3LYP relaxation (12 atoms, 12 k-points, 19 steps): 8.0 min on 16 vCPUs (Intel Xeon)"}, {"method": "HSE06", "program": "our DFT code", "values": {"formation energy": -0.166}, "volume_above_measured_percent": 13.3, "vCPU_hours": 1.8, "longest_run": "Our DFT code, HSE06 relaxation (12 atoms, 12 k-points, 9 steps): 2.6 min on 16 vCPUs (Intel Xeon)"}, {"method": "HSE06+D3", "program": "our DFT code", "values": {"formation energy": -0.064}, "volume_above_measured_percent": -6.3, "vCPU_hours": 1.4, "longest_run": "Our DFT code, HSE06+D3 relaxation (12 atoms, 20 k-points, 7 steps): 64 s on 16 vCPUs (AMD EPYC)"}, {"method": "HSEsol", "program": "our DFT code", "values": {"formation energy": -0.144}, "volume_above_measured_percent": 2.8, "vCPU_hours": 7.4, "longest_run": "Our DFT code, HSEsol relaxation (12 atoms, 12 k-points, 8 steps): 22 min on 16 vCPUs (Intel Xeon)"}, {"method": "PBE0", "program": "our DFT code", "values": {"formation energy": -0.169}, "volume_above_measured_percent": 12.9, "vCPU_hours": 1.3, "longest_run": "Our DFT code, PBE0 relaxation (12 atoms, 12 k-points, 9 steps): 1.8 min on 16 vCPUs (AMD EPYC)"}, {"method": "r²SCAN0", "program": "our DFT code", "values": {"formation energy": -0.187}, "volume_above_measured_percent": 8.0, "vCPU_hours": 1.2, "longest_run": "Our DFT code, r²SCAN0 single point with band energies (12 atoms, 36 k-points, bands at 6 k-points): 96 s on 16 vCPUs (Intel Xeon)"}, {"method": "r²SCANh", "program": "our DFT code", "values": {"formation energy": -0.175}, "volume_above_measured_percent": 8.4, "vCPU_hours": 1.1, "longest_run": "Our DFT code, r²SCAN single point with band energies (12 atoms, 24 k-points, bands at 37 k-points): 67 s on 4 vCPUs (Intel Xeon)"}, {"method": "HSE06, corrected for spin–orbit coupling", "program": "our DFT code", "structure_from": "HSE06", "spin_orbit_shift_from": {"formation energy": "r²SCAN+SOC in our DFT code"}, "values": {"formation energy": -0.158}, "vCPU_hours": 1.2, "longest_run": "Our DFT code, HSE06+SOC single point with band energies (12 atoms, 12 k-points, bands at 3 k-points): 2.1 min on 32 vCPUs (AMD EPYC)"}]}, "without_a_value": [{"methods": ["HSE06 in VASP"], "why": "It gave no result. The structure did not settle into a minimum in HSE06."}], "notes_on_the_results": {"notes_on_several_methods": [{"methods": ["AM05", "BLYP", "revPBE", "RPBE", "B3LYP"], "note": "Its relaxation moved far from the starting structure, so its bonding may differ from the real crystal's."}, {"methods": ["AM05", "BLYP", "revPBE", "RPBE", "B3LYP"], "note": "Its layers, chains or molecules are all but unbound in this functional, so its volume probably depends on where the relaxation stopped."}]}}